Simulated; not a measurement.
{"formula": "Mg5Ag4Ga4", "space_group": "I4/m", "property": "relaxed structure and formation energy", "method": {"name": "r²SCAN", "program": "dft", "known_error": "On alloys and other crystals with few anions or none in our tests, it missed measured formation enthalpies by 0.05 eV per atom and volumes by 1.5% on average. Its competing phases and elements may have used any of our builds. Put on one zero, their energies agreed within 0.13 meV per atom in nine of ten, but about one magnetic run in fifty ended in another state."}, "notes": ["A learned potential took the relaxation's first steps, and DFT finished it. No distortion of lower symmetry was looked for, except any that an order of spins or orbitals brings, so the crystal may be unstable against one.", "The hull is built from a list of measured and predicted phases of these elements, in the same method. Most of those were relaxed by a learned potential and then loosely by DFT, which in a few left the potential's cell as it was.", "In our tests the cohesive energies of 22 transition metals missed by 0.4 eV per atom on average, and a compound carries its elements' errors in proportion.", "The states at the Fermi level are averaged over about 0.1 eV.", "A label such as Mg1 counts that element's sites, in the structure's order.", "The formation energy is relative to hcp Mg, fcc Ag and α-Ga.", "Our list of phases has no other structure of this formula, so none was compared."], "structure": {"cell": {"a": 11.165, "c": 3.952}, "sites": [["Mg", "2a", 0, 0, 0], ["Mg", "8h", 0.2918, 0.368, 0], ["Ag", "8h", 0.0595, 0.2357, 0], ["Ga", "8h", 0.1031, 0.5817, 0]], "relaxed_in": "r²SCAN", "before_relaxation": {"source": "a calculated one from the Alexandria database", "space_group": "I4/m", "cell": {"a": 11.056, "c": 4.169}, "sites": [["Mg", "2a", 0, 0, 0], ["Mg", "8h", 0.2956, 0.3716, 0], ["Ag", "8h", 0.0642, 0.236, 0], ["Ga", "8h", 0.1071, 0.5844, 0]]}}, "values": {"formation_energy_eV_per_atom": -0.061, "energy_above_hull_meV_per_atom": 112, "cohesive_energy_eV_per_atom": 2.48, "band_gap_eV": 0.0, "states_at_fermi_level_per_eV_per_atom": 0.33, "unenhanced_sommerfeld_coefficient_mJ_per_K2_per_mol_of_atoms": 0.77, "density_g_per_cm3": 5.61, "volume_Å3_per_atom": 18.94, "magnetic_order": "none", "dimensions_of_bonding": 3, "is_polar": false, "nearest_neighbours_Å": {"Ag–Ga": 2.68, "Mg–Ag": 2.71}, "neighbours": {"Mg1": "4 Ag at 2.71 Å and 8 Mg at 3.39 Å [distorted cuboctahedron]", "Mg2": "5 Ag (2 at 2.83, 2 at 2.93 and 1 at 2.98 Å), 4 Ga (2 at 3.08, 1 at 3.18 and 1 at 3.28 Å) and 4 Mg (2 at 3.39 and 2 at 3.42 Å)", "Ag": "3 Ga (2 at 2.68 and 1 at 2.73 Å) and 6 Mg at 2.71 to 2.98 Å", "Ga": "3 Ag (2 at 2.68 and 1 at 2.73 Å), 5 Ga (4 at 2.87 and 1 at 2.94 Å) and 4 Mg (2 at 3.08, 1 at 3.18 and 1 at 3.28 Å) [distorted cuboctahedron]"}, "shortest_distances_of_other_pairs_Å": {"Ag–Ag": 3.84}, "lowest_mixture_of_other_formulas": [{"formula": "MgAg", "space_group": "Pm-3m", "share_of_atoms": 0.385, "formation_energy_eV_per_atom": -0.211, "structure_is_from": "the Materials Project"}, {"formula": "MgAgGa", "space_group": "P-62m", "share_of_atoms": 0.346, "formation_energy_eV_per_atom": -0.156, "structure_is_by_analogy": true}, {"formula": "Mg2Ga5", "space_group": "I4/mmm", "share_of_atoms": 0.269, "formation_energy_eV_per_atom": -0.137, "structure_is_from": "the Materials Project"}], "energy_above_that_mixture_meV_per_atom": 112}, "notes_on_the_results": {"notes": ["No lower state came from starting with parallel spins."]}, "run_times": {"relaxation_and_ground_state": ["The learned potential PET-MAD, first guess at the structure, which DFT may not use (13 atoms): 19 s on 4 vCPUs (AMD EPYC).", "r²SCAN single point, 2 runs (13 atoms): 19 s (48 k-points, spin-polarised) and 20 s (160 k-points, light settings) on 4 vCPUs (Intel Xeon).", "r²SCAN single point, 3 runs (13 atoms): from 8 s (375 k-points) to 14 s (160 k-points, spin-polarised, light settings) on 16 vCPUs (Intel Xeon), summing to 32 s.", "r²SCAN relaxation, 2 runs (13 atoms): 8 s (160 k-points, 5 steps) and 19 s (375 k-points, 7 steps) on 16 vCPUs (Intel Xeon).", "r²SCAN single point with band energies (13 atoms, 180 k-points, bands at 166 k-points): 9 s on 16 vCPUs (AMD EPYC).", "Together these used 22 vCPU-minutes."]}}